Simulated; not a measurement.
{"formula": "BaNiF6", "space_group": "R-3m", "property": "large polarons", "method": {"name": "r²SCAN+U (U = 2.4 eV on Ni), by Fröhlich's model and Feynman's solution of it, from the band masses, the Born charges and the vibrations at Γ", "program": "dft", "known_error": "In our tests on six simple semiconductors and halides, the electrons' coupling lay within 20% of the value that follows from measurements in five (listed by Devreese, arXiv:cond-mat/0004497) and was half of it in CuCl (whose measured phonon we took from memory), and holes, edges of d or f bands and compounds of Pb, Bi or Po weren't tested."}, "notes": ["Masses are in electron masses, at the polar phonons' energy from each band edge, and α is the Fröhlich coupling. The model leaves out short-range forces, which can trap a carrier whatever its α.", "The remaining notes are on the crystal's structure and ground state.", "In a compound of low-spin Fe, Co or Ni without moments, the gap in r²SCAN+U can be too wide as well as too narrow."], "caution": "Some of these results are doubtful; see the notes after them.", "structure": {"cell": {"a": 7.32, "c": 6.965}, "sites": [["Ba", "3a", 0, 0, 0], ["Ni", "3b", 0, 0, 0.5], ["F", "18h", 0.1126, 0.8874, 0.6517]], "relaxed_in": "r²SCAN+U (U = 2.4 eV on Ni)", "starting_structure": "a calculated one from the Materials Project"}, "values": {"electron_frohlich_coupling": null, "electron_polaron_binding_meV": null, "electron_polaron_mass_m_e": null, "hole_frohlich_coupling": null, "hole_polaron_binding_meV": null, "hole_polaron_mass_m_e": null, "mean_longitudinal_polar_phonon_meV": null}, "ground_state": {"method": "r²SCAN+U", "program": "dft", "energy_above_hull_meV_per_atom": 0, "magnetic_order": "none"}, "notes_on_the_results": {"notes": ["A vibration at Γ is imaginary, at 43i cm⁻¹, so the crystal would distort. That vibration's kinetic energy is 100% F.", "ε∞ is 2.87. What follows is for the undistorted crystal, and leaves out any vibration that stays imaginary with the long wave's own field. By the others, 1/ε∞ − 1/ε₀, as a mean over directions, is 0.220. The longitudinal polar modes that screen most lie between 19 and 85 meV. One mean stands for them only roughly. Of all this, only ε∞ counts as a value.", "Electrons, at Γ: the conductivity mass is 2.9, and α uses ⟨√m⟩² = 3.1, over 2 bands. Summed over the polar modes, α is 8.83, and with a mean phonon of 29 meV the length √(ħ/2mω) is 6.4 Å. The polaron is bound by 328 meV, and its mass is 200. The bands' mixing, which is left out, would make the polaron heavier. By direction and band, the masses run from about 1.4 to 13 or more, so one mass stands for them only roughly. The polaron's binding and mass are unsure, since so strongly coupled a carrier may well trap itself and hop, which a large polaron's model doesn't describe. None of these numbers for the electrons counts as a value, since the crystal would distort, and since in r²SCAN+U another valley, or a flat stretch of the band, lies within 0.05 eV of their edge, and the model leaves that out.", "Holes, at Γ: the conductivity mass is 3.4, and α uses ⟨√m⟩² = 3.7. Summed over the polar modes, α is 9.34, and with a mean phonon of 30 meV the length √(ħ/2mω) is 5.9 Å. The polaron is bound by 363 meV, and its mass is 500. With the band's anisotropy, the coupling is taken to add to the polaron's mass as α = 10.54 would in a round band. By direction and band, the masses run from about 2.6 to 9.2 or more, so one mass stands for them only roughly. The polaron's binding and mass are unsure, since so strongly coupled a carrier may well trap itself and hop, which a large polaron's model doesn't describe. Another valley, 0.14 eV further from the gap, is left out. None of these numbers for the holes counts as a value, since the crystal would distort.", "The remaining notes are on the crystal's structure and ground state.", "Learned potentials relaxed some other structures of this formula and put them higher, and DFT didn't calculate them, so one may still be lower."]}, "run_times": {"this_property": ["r²SCAN+U DFPT Γ-point phonons, permittivity and Born charges with their ground state (8 atoms, 175 k-points, 384-point k-mesh for the field's response in a reduced basis): 1.8 min on 16 vCPUs (AMD EPYC).", "r²SCAN+U single point with band energies, 4 runs (8 atoms, 325 k-points): from 10 s (bands at 5 k-points) to 13 s (bands at 56 k-points) on 4 vCPUs (Intel Xeon), summing to 45 s.", "Together these used 32 vCPU-minutes."]}}